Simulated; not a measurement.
{"formula": "MoFe4Ru", "space_group": "F-43m", "property": "plasma frequency and Fermi velocity", "method": {"name": "r²SCAN", "program": "The DFT code and BoltzTraP2 26.3.1", "known_error": "In our tests on 28 metals, its plasma frequencies missed the measured ones by 13% in the median and were mostly too high, most of all in the magnets Fe and FeSn, at 1.7 and 2.6 times the measured."}, "notes": ["BoltzTraP2 interpolated the bands from 104 irreducible k-points. The sums over the Fermi surface are at 300 K, without spin–orbit coupling. The plasma frequency is Drude's, unscreened. All electrons are taken to have one mean free path λ, which isn't calculated. Correlations that make electrons heavier are left out.", "These are the figures of the magnetic order that is given, and can change much with that order.", "The remaining notes are on the crystal's structure and ground state.", "r²SCAN puts the magnetic metals Cr, Fe and Co too low in energy beside many of their compounds, so one that has been made can seem unstable, most of all where that element is among its competing phases.", "r²SCAN can give a metal moments that are too large, or that the real one lacks, and can choose the wrong order."], "caution": "The crystal's structure or ground state is in some doubt; see the notes after the results.", "structure": {"cell": {"a": 6.713}, "sites": [["Mo", "4a", 0, 0, 0], ["Fe", "16e", 0.625, 0.625, 0.625], ["Ru", "4c", 0.25, 0.25, 0.25]], "relaxed_in": "r²SCAN", "starting_structure": "a calculated one from the Alexandria database"}, "values": {"plasma_frequency_eV": 2.93, "rms_fermi_velocity_1e5_m_per_s": 2.01, "resistivity_times_mean_free_path_1e-16_ohm_m2": 15.1, "spin_polarisation_of_current_percent": 60}, "ground_state": {"method": "r²SCAN", "program": "dft", "energy_above_hull_meV_per_atom": 150, "magnetic_order": "ferrimagnetic"}, "notes_on_the_results": {"notes": ["The mean plasma frequency is 2.62 eV for the majority spin and 1.31 eV for the minority spin, which add in squares. In these sums the two spins have 0.25 and 0.77 states per eV and atom, with root-mean-square velocities of 3.64 and 1.03 × 10⁵ m/s. With one relaxation time, the current's spin polarisation is 60%, in favour of the majority spin.", "The remaining notes are on the crystal's structure and ground state.", "The ground state leaves out spin–orbit coupling, which is strong on Ru, and can change or remove the moments, and with them the order and any gap."]}, "run_times": {"this_property": ["r²SCAN single point with band energies, 2 runs (6 atoms, 11×11×11 k-mesh, spin-polarised): 21 s (bands at 45 k-points) and 27 s (bands at 104 k-points) on 4 vCPUs (AMD EPYC).", "r²SCAN single point with band energies (6 atoms, 11×11×11 k-mesh, bands at 320 k-points, spin-polarised): 20 s on 16 vCPUs (AMD EPYC).", "BoltzTraP2, band interpolation and Boltzmann transport, 2 runs (6 atoms, 10 bands): 5 s (104 irreducible k-points) and 6 s (45 irreducible k-points) on 4 vCPUs (AMD EPYC).", "Together these used 9.3 vCPU-minutes."]}}